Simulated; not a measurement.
{"formula": "Sr2MgAu2Zn", "space_group": "Ibam", "property": "plasma frequency and Fermi velocity", "method": {"name": "r²SCAN", "program": "The DFT code and BoltzTraP2 26.3.1", "known_error": "In our tests on 28 metals, its plasma frequencies missed the measured ones by 13% in the median and were mostly too high, most of all in the magnets Fe and FeSn, at 1.7 and 2.6 times the measured."}, "notes": ["BoltzTraP2 interpolated the bands from 16675 irreducible k-points. The sums over the Fermi surface are at 300 K, without spin–orbit coupling. The plasma frequency is Drude's, unscreened. All electrons are taken to have one mean free path λ, which isn't calculated. Correlations that make electrons heavier are left out."], "values": {"plasma_frequency_eV": 4.27, "rms_fermi_velocity_1e5_m_per_s": 5.4, "resistivity_times_mean_free_path_1e-16_ohm_m2": 16.3, "lowest_plasma_frequency_eV": 2.88, "highest_plasma_frequency_eV": 5.05, "resistivity_times_mean_free_path_along_best_axis_1e-16_ohm_m2": 12.3, "resistivity_times_mean_free_path_along_worst_axis_1e-16_ohm_m2": 31.7}, "structure": {"cell": {"a": 6.265, "b": 15.256, "c": 6.416}, "sites": [["Sr", "8j", 0.245, 0.3295, 0], ["Mg", "4a", 0, 0, 0.25], ["Au", "8j", 0.2442, 0.6039, 0], ["Zn", "4b", 0.5, 0, 0.25]], "relaxed_in": "r²SCAN", "starting_structure": "a calculated one from the Alexandria database"}, "ground_state": {"method": "r²SCAN", "program": "dft", "energy_above_hull_meV_per_atom": 30, "magnetic_order": "none"}, "notes_on_the_results": {"notes": ["The plasma frequency is 5.05 eV along c, 4.57 along a and 2.88 along b, with a root mean square of 4.27. On their own k-mesh, these sums have 0.61 states per eV and atom at the Fermi level.", "The resistivity times λ is 12.3 × 10⁻¹⁶ Ω m² along c, 14.1 along a and 31.7 along b, with a harmonic mean of 16.3."]}, "run_times": {"this_property": ["r²SCAN single point with band energies, 31 runs (12 atoms, 147 k-points): from 7 s (bands at 50 k-points) to 64 s (bands at 1,191 k-points) on 16 vCPUs (AMD EPYC), summing to 23 min.", "BoltzTraP2, band interpolation and Boltzmann transport, 5 runs (12 atoms, 6 bands): from 4 s (50 irreducible k-points) to 35 s (2,236 irreducible k-points) on 4 vCPUs (AMD EPYC), summing to 57 s.", "BoltzTraP2, band interpolation and Boltzmann transport, 2 runs (12 atoms, 6 bands): 3.0 min (5,836 irreducible k-points) and 23 min (16,675 irreducible k-points) on 32 vCPUs.", "Together these used 20 vCPU-hours."]}}